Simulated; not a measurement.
{"material": "monolayer BiOI on TaN(100)", "family": "contacts to monolayer semiconductors", "design": {"channel": "BiOI", "contact": "TaN", "face": null}, "system": "monolayer BiOI on TaN(100)", "channel": "BiOI", "contact": "TaN", "contact_structure": "rock salt", "contact_face": "(100)", "method": "One unstrained sheet on a slab of the contact, relaxed in r²SCAN+rVV10 by our DFT code, with 0.1 eV of Gaussian smearing, from a structure that the learned potential PET-MAD had chosen and relaxed. The Fermi level and the electrostatic potential are from r²SCAN+rVV10 single points in our DFT code. The work of separation is from r²SCAN+rVV10 single points on the whole and its two parts, in our DFT code. The free sheet's HSE06 band edges, from our DFT code, with spin–orbit shifts from HSE06 runs with and without the coupling in our DFT code, are placed by the electrostatic potential at the sheet's innermost atoms. The values are the cells' weighted mean. The check against measurements used spin–orbit shifts from r²SCAN+rVV10 in VASP, and wasn't repeated with the shifts that are used here.", "check_against_measurements": {"summary": "Against published spectra of 18 monolayers on clean conductors (such as those of Bruix et al.), hole barriers were 0.20 eV off (root mean square, and 0.64 at worst), and the change from one channel to another 0.13 eV off, while three monolayer transistors' electron barriers (Xing et al. and Liu et al.) were 0.16 to 0.63 eV under the calculated ones. The change from one contact to another is much less sure: in those spectra it was 0.23 eV off, no better than predicting no change (0.20), and in devices, mostly of thicker flakes that were calculated as one sheet, it was 0.34 eV off against 0.42, a gain that rests on one laboratory's series, with only 5 of 14 large calculated changes measured at half their size or more. One more measured contact gave no result, as its relaxation didn't settle. A later comparison, with one spectrum each of MoSSe, WSSe, PtTe₂, phosphorene, arsenene and PbI₂ (such as that of Sakano et al.), was worse: their hole barriers were 0.38 eV off (0.73 for phosphorene), and a change of channel 0.41 eV, against 0.73 for predicting none. Beyond those, only the dichalcogenides of Mo and W, PtSe₂, InSe and GaSe were compared. The other properties, the metallic compounds and most of the other contacts weren't.", "properties": {"electron barrier": {"bar": "missed, with an error of 0.23 eV in a change of contact in spectra, against 0.20 for predicting no change, though it met the bar in devices and, over all the spectra, for a change of channel", "least_change_taken_as_resolved": "0.45 eV"}, "hole barrier": {"bar": "missed, with an error of 0.23 eV in a change of contact in spectra, against 0.20 for predicting no change, though it met the bar in devices and, over all the spectra, for a change of channel", "least_change_taken_as_resolved": "0.45 eV"}}, "failed": {"a barrier's change between two contacts, against spectra": "an error in a change of 0.23 eV, against a bar of 0.40 and 0.20 for predicting no change, though it beat that against devices"}}, "limits": "This is an ideal, clean and static contact to an undoped sheet, unlike a metal that is evaporated straight onto one. The free sheet's edges are moved rigidly, which leaves out the contact's screening of the gap and the mixing of their states. Barriers read from transistors can be far lower. Only pure Fe, Co and Ni have spin, and no charge density wave is looked for, though a contact's free top layer can relax into one. The sheet can shift one thin slab's work function by up to about 0.3 eV.", "caution": "Some of these results are doubtful; see the notes after them.", "definitions": "The electron barrier is the sheet's conduction edge less the Fermi level, and the hole barrier the Fermi level less its valence edge. The spacing is between the two facing planes of atoms. The work of separation parts the two without letting either relax.", "free_sheet": {"structure": "matlockite type", "lattice_A": [3.984, 3.984], "ionisation_energy_eV": 6.767, "electron_affinity_eV": 4.824}, "values": {"electron_barrier_eV": -0.893, "hole_barrier_eV": 2.836, "work_function_of_slab_underside_eV": 3.177, "vacuum_level_change_on_adding_sheet_eV": 0.799, "rigid_work_of_separation_J_per_m2": null, "spacing_between_outer_planes_A": 3.057}, "cells": [{"contact_thickness": "4 planes", "contact_strains": [0.0155, 0.0155], "area_A2": 79.38, "weight": 0.5, "values": {"electron_barrier_eV": -0.907, "hole_barrier_eV": 2.85, "work_function_of_slab_underside_eV": 3.167, "vacuum_level_change_on_adding_sheet_eV": 0.784, "rigid_work_of_separation_J_per_m2": null, "spacing_between_outer_planes_A": 3.114}, "largest_force_eV_per_A": 0.096, "structure_from_learned_potential": {"cell_A": [[3.984, 7.969, 0.0], [-7.969, 3.984, 0.0], [0.0, 0.0, 30.202]], "symbols": ["Bi", "I", "Bi", "O", "O", "I", "Bi", "I", "Bi", "O", "O", "I", "Bi", "I", "Bi", "O", "O", "I", "Bi", "I", "Bi", "O", "O", "I", "Bi", "I", "Bi", "O", "O", "I", "Ta", "Ta", "Ta", "Ta", "Ta", "Ta", "Ta", "Ta", "N", "N", "N", "N", "N", "N", "N", "N", "Ta", "Ta", "Ta", "Ta", "Ta", "Ta", "Ta", "Ta", "N", "N", "N", "N", "N", "N", "N", "N", "Ta", "Ta", "Ta", "Ta", "Ta", "Ta", "Ta", "Ta", "N", "N", "N", "N", "N", "N", "N", "N", "Ta", "Ta", "Ta", "Ta", "Ta", "Ta", "Ta", "Ta", "N", "N", "N", "N", "N", "N", "N", "N"], "positions_A": [[-4.986, 13.95, 21.338], [-2.988, 15.932, 23.202], [-2.991, 15.941, 18.925], [-4.98, 15.942, 20.078], [-2.99, 13.939, 20.072], [-4.937, 14.093, 16.824], [-4.989, 17.924, 21.338], [-2.986, 19.91, 23.202], [-2.985, 19.919, 18.926], [-4.982, 19.915, 20.074], [-3.002, 17.927, 20.097], [-5.138, 17.967, 16.822], [-0.993, 9.962, 21.339], [0.995, 11.944, 23.202], [0.99, 11.95, 18.89], [-1.002, 11.938, 20.079], [1.004, 9.952, 20.077], [-0.845, 9.904, 16.829], [-0.996, 13.939, 21.339], [0.991, 15.93, 23.201], [0.986, 15.936, 18.927], [-1.002, 15.921, 20.099], [0.984, 13.942, 20.077], [-1.05, 13.781, 16.818], [-1.0, 17.929, 21.352], [0.993, 19.909, 23.202], [0.991, 19.912, 18.926], [-0.994, 19.927, 20.1], [1.006, 17.92, 20.098], [-0.997, 17.925, 17.061], [1.015, 6.992, 13.683], [1.948, 4.011, 13.684], [-3.033, 8.922, 13.684], [-1.808, 5.925, 13.732], [-1.033, 2.79, 13.729], [0.033, -0.069, 13.685], [-4.963, 5.158, 13.732], [-4.173, 2.019, 13.728], [0.985, 1.978, 13.941], [-6.018, 3.066, 13.951], [-2.993, 3.972, 13.936], [-2.082, 0.936, 13.941], [2.973, 5.963, 13.918], [-3.903, 7.006, 13.943], [-1.008, 7.962, 13.941], [0.04, 4.882, 13.951], [-1.992, 0.996, 11.75], [2.988, 5.977, 11.75], [-5.977, 2.988, 11.75], [-0.996, 7.969, 11.75], [0.0, 4.981, 11.75], [0.996, 1.992, 11.75], [-3.984, 6.973, 11.75], [-2.988, 3.984, 11.75], [1.992, 3.984, 11.504], [-4.981, 4.981, 11.504], [-1.992, 5.977, 11.504], [-0.996, 2.988, 11.504], [0.0, 0.0, 11.504], [-2.988, 8.965, 11.504], [-3.984, 1.992, 11.504], [0.996, 6.973, 11.504], [-0.996, 2.988, 9.265], [0.0, 0.0, 9.265], [-4.981, 4.981, 9.265], [-3.984, 1.992, 9.265], [0.996, 6.973, 9.265], [1.992, 3.984, 9.265], [-2.988, 8.965, 9.265], [-1.992, 5.977, 9.265], [2.988, 5.977, 9.509], [-3.984, 6.973, 9.509], [-0.996, 7.969, 9.509], [0.0, 4.981, 9.509], [0.996, 1.992, 9.509], [-5.977, 2.988, 9.509], [-2.988, 3.984, 9.509], [-1.992, 0.996, 9.509], [0.0, 4.981, 7.342], [0.996, 1.992, 7.342], [-3.984, 6.973, 7.342], [-2.988, 3.984, 7.342], [-1.992, 0.996, 7.342], [2.988, 5.977, 7.342], [-5.977, 2.988, 7.342], [-0.996, 7.969, 7.342], [0.0, 0.0, 7.0], [-2.988, 8.965, 7.0], [-3.984, 1.992, 7.0], [0.996, 6.973, 7.0], [1.992, 3.984, 7.0], [-4.981, 4.981, 7.0], [-1.992, 5.977, 7.0], [-0.996, 2.988, 7.0]]}, "structure_after_dft": {"cell_A": [[3.984, 7.969, 0.0], [-7.969, 3.984, 0.0], [0.0, 0.0, 30.202]], "symbols": ["Bi", "I", "Bi", "O", "O", "I", "Bi", "I", "Bi", "O", "O", "I", "Bi", "I", "Bi", "O", "O", "I", "Bi", "I", "Bi", "O", "O", "I", "Bi", "I", "Bi", "O", "O", "I", "Ta", "Ta", "Ta", "Ta", "Ta", "Ta", "Ta", "Ta", "N", "N", "N", "N", "N", "N", "N", "N", "Ta", "Ta", "Ta", "Ta", "Ta", "Ta", "Ta", "Ta", "N", "N", "N", "N", "N", "N", "N", "N", "Ta", "Ta", "Ta", "Ta", "Ta", "Ta", "Ta", "Ta", "N", "N", "N", "N", "N", "N", "N", "N", "Ta", "Ta", "Ta", "Ta", "Ta", "Ta", "Ta", "Ta", "N", "N", "N", "N", "N", "N", "N", "N"], "positions_A": [[-4.903, 13.927, 21.312], [-2.905, 15.925, 23.143], [-2.914, 15.922, 18.886], [-4.897, 15.928, 20.066], [-2.904, 13.929, 20.063], [-4.829, 14.035, 16.9], [-4.899, 17.91, 21.313], [-2.906, 19.905, 23.142], [-2.91, 19.909, 18.895], [-4.905, 19.895, 20.064], [-2.923, 17.918, 20.077], [-4.998, 17.911, 16.896], [-0.918, 9.948, 21.31], [1.073, 11.933, 23.144], [1.076, 11.937, 18.874], [-0.917, 11.926, 20.074], [1.09, 9.94, 20.073], [-0.837, 9.883, 16.97], [-0.915, 13.931, 21.31], [1.071, 15.923, 23.142], [1.074, 15.914, 18.888], [-0.917, 15.916, 20.078], [1.07, 13.928, 20.066], [-0.922, 13.846, 16.941], [-0.914, 17.911, 21.309], [1.077, 19.9, 23.141], [1.082, 19.906, 18.89], [-0.91, 19.921, 20.074], [1.082, 17.909, 20.075], [-0.95, 17.947, 17.046], [1.372, 6.773, 13.692], [2.359, 3.786, 13.692], [-2.618, 8.778, 13.689], [-1.603, 5.798, 13.739], [-0.654, 2.787, 13.729], [0.369, -0.187, 13.682], [-4.612, 4.827, 13.711], [-3.653, 1.812, 13.705], [1.318, 1.823, 13.969], [-5.674, 2.846, 13.97], [-2.674, 3.823, 13.997], [-1.691, 0.809, 13.966], [3.32, 5.805, 13.932], [-3.637, 6.824, 13.972], [-0.666, 7.812, 13.969], [0.346, 4.802, 13.975], [-1.992, 0.996, 11.781], [2.988, 5.977, 11.781], [-5.977, 2.988, 11.781], [-0.996, 7.969, 11.781], [0.0, 4.981, 11.781], [0.996, 1.992, 11.781], [-3.984, 6.973, 11.781], [-2.988, 3.984, 11.781], [1.992, 3.984, 11.51], [-4.981, 4.981, 11.51], [-1.992, 5.977, 11.51], [-0.996, 2.988, 11.51], [0.0, 0.0, 11.51], [-2.988, 8.965, 11.51], [-3.984, 1.992, 11.51], [0.996, 6.973, 11.51], [-0.996, 2.988, 9.271], [0.0, 0.0, 9.271], [-4.981, 4.981, 9.271], [-3.984, 1.992, 9.271], [0.996, 6.973, 9.271], [1.992, 3.984, 9.271], [-2.988, 8.965, 9.271], [-1.992, 5.977, 9.271], [2.988, 5.977, 9.491], [-3.984, 6.973, 9.491], [-0.996, 7.969, 9.491], [0.0, 4.981, 9.491], [0.996, 1.992, 9.491], [-5.977, 2.988, 9.491], [-2.988, 3.984, 9.491], [-1.992, 0.996, 9.491], [0.0, 4.981, 7.354], [0.996, 1.992, 7.354], [-3.984, 6.973, 7.354], [-2.988, 3.984, 7.354], [-1.992, 0.996, 7.354], [2.988, 5.977, 7.354], [-5.977, 2.988, 7.354], [-0.996, 7.969, 7.354], [0.0, 0.0, 6.972], [-2.988, 8.965, 6.972], [-3.984, 1.992, 6.972], [0.996, 6.973, 6.972], [1.992, 3.984, 6.972], [-4.981, 4.981, 6.972], [-1.992, 5.977, 6.972], [-0.996, 2.988, 6.972]]}}, {"contact_thickness": "5 planes", "contact_strains": [0.0155, 0.0155], "area_A2": 79.38, "weight": 0.5, "values": {"electron_barrier_eV": -0.879, "hole_barrier_eV": 2.822, "work_function_of_slab_underside_eV": 3.187, "vacuum_level_change_on_adding_sheet_eV": 0.814, "rigid_work_of_separation_J_per_m2": null, "spacing_between_outer_planes_A": 3.0}, "largest_force_eV_per_A": 0.038, "structure_from_learned_potential": {"cell_A": [[3.984, 7.969, 0.0], [-7.969, 3.984, 0.0], [0.0, 0.0, 32.398]], "symbols": ["Bi", "I", "Bi", "O", "O", "I", "Bi", "I", "Bi", "O", "O", "I", "Bi", "I", "Bi", "O", "O", "I", "Bi", "I", "Bi", "O", "O", "I", "Bi", "I", "Bi", "O", "O", "I", "Ta", "Ta", "Ta", "Ta", "Ta", "Ta", "Ta", "Ta", "N", "N", "N", "N", "N", "N", "N", "N", "Ta", "Ta", "Ta", "Ta", "Ta", "Ta", "Ta", "Ta", "N", "N", "N", "N", "N", "N", "N", "N", "Ta", "Ta", "Ta", "Ta", "Ta", "Ta", "Ta", "Ta", "N", "N", "N", "N", "N", "N", "N", "N", "Ta", "Ta", "Ta", "Ta", "Ta", "Ta", "Ta", "Ta", "N", "N", "N", "N", "N", "N", "N", "N", "Ta", "Ta", "Ta", "Ta", "Ta", "Ta", "Ta", "Ta", "N", "N", "N", "N", "N", "N", "N", "N"], "positions_A": [[-4.966, 4.033, 23.534], [-2.968, 6.016, 25.398], [-2.966, 6.024, 21.123], [-4.958, 6.025, 22.271], [-2.972, 4.023, 22.265], [-4.916, 4.161, 18.981], [-4.967, 8.008, 23.533], [-2.965, 9.995, 25.398], [-2.963, 10.0, 21.122], [-4.96, 9.998, 22.264], [-2.977, 8.01, 22.284], [-5.105, 8.049, 19.0], [-0.974, 0.04, 23.536], [1.014, 2.029, 25.396], [1.008, 2.036, 21.096], [-0.982, 2.019, 22.277], [1.025, 0.033, 22.27], [-0.819, -0.006, 19.011], [-0.978, 4.023, 23.538], [1.011, 6.013, 25.397], [1.003, 6.018, 21.126], [-0.983, 6.008, 22.289], [1.005, 4.027, 22.274], [-1.026, 3.889, 19.045], [-0.979, 8.015, 23.548], [1.014, 9.992, 25.398], [1.016, 9.996, 21.124], [-0.973, 10.008, 22.289], [1.023, 8.001, 22.288], [-0.972, 8.003, 19.19], [0.952, 6.869, 15.898], [2.162, 4.015, 15.945], [-3.017, 8.887, 15.9], [-1.942, 6.101, 15.901], [-1.029, 2.95, 15.935], [-0.093, 0.144, 15.943], [-4.95, 4.766, 15.948], [-3.919, 2.057, 15.905], [1.063, 2.011, 16.075], [-6.059, 2.921, 16.035], [-2.917, 4.052, 16.056], [-2.063, 0.972, 16.075], [3.01, 6.039, 16.044], [-3.97, 6.856, 16.062], [-0.947, 8.046, 16.007], [0.026, 4.918, 16.032], [-1.992, 0.996, 13.781], [2.988, 5.977, 13.781], [-5.977, 2.988, 13.781], [-0.996, 7.969, 13.781], [0.0, 4.981, 13.781], [0.996, 1.992, 13.781], [-3.984, 6.973, 13.781], [-2.988, 3.984, 13.781], [1.992, 3.984, 13.924], [-4.981, 4.981, 13.924], [-1.992, 5.977, 13.924], [-0.996, 2.988, 13.924], [0.0, 0.0, 13.924], [-2.988, 8.965, 13.924], [-3.984, 1.992, 13.924], [0.996, 6.973, 13.924], [-0.996, 2.988, 11.774], [0.0, 0.0, 11.774], [-4.981, 4.981, 11.774], [-3.984, 1.992, 11.774], [0.996, 6.973, 11.774], [1.992, 3.984, 11.774], [-2.988, 8.965, 11.774], [-1.992, 5.977, 11.774], [2.988, 5.977, 11.493], [-3.984, 6.973, 11.493], [-0.996, 7.969, 11.493], [0.0, 4.981, 11.493], [0.996, 1.992, 11.493], [-5.977, 2.988, 11.493], [-2.988, 3.984, 11.493], [-1.992, 0.996, 11.493], [0.0, 4.981, 9.267], [0.996, 1.992, 9.267], [-3.984, 6.973, 9.267], [-2.988, 3.984, 9.267], [-1.992, 0.996, 9.267], [2.988, 5.977, 9.267], [-5.977, 2.988, 9.267], [-0.996, 7.969, 9.267], [0.0, 0.0, 9.541], [-2.988, 8.965, 9.541], [-3.984, 1.992, 9.541], [0.996, 6.973, 9.541], [1.992, 3.984, 9.541], [-4.981, 4.981, 9.541], [-1.992, 5.977, 9.541], [-0.996, 2.988, 9.541], [0.996, 6.973, 7.351], [1.992, 3.984, 7.351], [-2.988, 8.965, 7.351], [-1.992, 5.977, 7.351], [-0.996, 2.988, 7.351], [3.984, 7.969, 7.351], [-4.981, 4.981, 7.351], [-3.984, 1.992, 7.351], [0.996, 1.992, 7.0], [-5.977, 2.988, 7.0], [-2.988, 3.984, 7.0], [-1.992, 0.996, 7.0], [2.988, 5.977, 7.0], [-3.984, 6.973, 7.0], [-0.996, 7.969, 7.0], [0.0, 4.981, 7.0]]}, "structure_after_dft": {"cell_A": [[3.984, 7.969, 0.0], [-7.969, 3.984, 0.0], [0.0, 0.0, 32.398]], "symbols": ["Bi", "I", "Bi", "O", "O", "I", "Bi", "I", "Bi", "O", "O", "I", "Bi", "I", "Bi", "O", "O", "I", "Bi", "I", "Bi", "O", "O", "I", "Bi", "I", "Bi", "O", "O", "I", "Ta", "Ta", "Ta", "Ta", "Ta", "Ta", "Ta", "Ta", "N", "N", "N", "N", "N", "N", "N", "N", "Ta", "Ta", "Ta", "Ta", "Ta", "Ta", "Ta", "Ta", "N", "N", "N", "N", "N", "N", "N", "N", "Ta", "Ta", "Ta", "Ta", "Ta", "Ta", "Ta", "Ta", "N", "N", "N", "N", "N", "N", "N", "N", "Ta", "Ta", "Ta", "Ta", "Ta", "Ta", "Ta", "Ta", "N", "N", "N", "N", "N", "N", "N", "N", "Ta", "Ta", "Ta", "Ta", "Ta", "Ta", "Ta", "Ta", "N", "N", "N", "N", "N", "N", "N", "N"], "positions_A": [[-4.779, 3.653, 23.438], [-2.789, 5.642, 25.272], [-2.788, 5.648, 21.018], [-4.772, 5.65, 22.19], [-2.791, 3.647, 22.17], [-4.738, 3.727, 18.903], [-4.782, 7.634, 23.441], [-2.783, 9.627, 25.272], [-2.779, 9.627, 21.018], [-4.767, 9.634, 22.175], [-2.795, 7.636, 22.179], [-4.887, 7.735, 18.997], [-0.79, -0.335, 23.438], [1.197, 1.66, 25.269], [1.202, 1.663, 20.997], [-0.8, 1.651, 22.179], [1.21, -0.334, 22.18], [-0.694, -0.296, 19.002], [-0.798, 3.644, 23.439], [1.192, 5.644, 25.27], [1.187, 5.642, 21.022], [-0.807, 5.63, 22.189], [1.191, 3.649, 22.191], [-0.826, 3.547, 18.963], [-0.796, 7.636, 23.447], [1.197, 9.62, 25.274], [1.202, 9.615, 21.016], [-0.796, 9.631, 22.187], [1.203, 7.636, 22.194], [-0.772, 7.562, 19.109], [1.117, 7.031, 15.915], [2.234, 3.955, 15.956], [-3.099, 8.851, 15.91], [-2.043, 6.042, 15.906], [-0.974, 2.776, 15.965], [-0.148, 0.076, 15.961], [-4.921, 4.714, 15.962], [-4.072, 2.193, 15.933], [1.062, 1.975, 16.054], [-6.177, 2.902, 16.031], [-2.829, 4.015, 16.051], [-2.165, 1.043, 16.151], [2.974, 5.994, 16.082], [-3.982, 6.782, 16.087], [-1.004, 7.991, 15.984], [0.036, 5.033, 15.974], [-1.992, 0.996, 13.797], [2.988, 5.977, 13.797], [-5.977, 2.988, 13.797], [-0.996, 7.969, 13.797], [0.0, 4.981, 13.797], [0.996, 1.992, 13.797], [-3.984, 6.973, 13.797], [-2.988, 3.984, 13.797], [1.992, 3.984, 13.945], [-4.981, 4.981, 13.945], [-1.992, 5.977, 13.945], [-0.996, 2.988, 13.945], [0.0, 0.0, 13.945], [-2.988, 8.965, 13.945], [-3.984, 1.992, 13.945], [0.996, 6.973, 13.945], [-0.996, 2.988, 11.787], [0.0, 0.0, 11.787], [-4.981, 4.981, 11.787], [-3.984, 1.992, 11.787], [0.996, 6.973, 11.787], [1.992, 3.984, 11.787], [-2.988, 8.965, 11.787], [-1.992, 5.977, 11.787], [2.988, 5.977, 11.508], [-3.984, 6.973, 11.508], [-0.996, 7.969, 11.508], [0.0, 4.981, 11.508], [0.996, 1.992, 11.508], [-5.977, 2.988, 11.508], [-2.988, 3.984, 11.508], [-1.992, 0.996, 11.508], [0.0, 4.981, 9.316], [0.996, 1.992, 9.316], [-3.984, 6.973, 9.316], [-2.988, 3.984, 9.316], [-1.992, 0.996, 9.316], [2.988, 5.977, 9.316], [-5.977, 2.988, 9.316], [-0.996, 7.969, 9.316], [0.0, 0.0, 9.552], [-2.988, 8.965, 9.552], [-3.984, 1.992, 9.552], [0.996, 6.973, 9.552], [1.992, 3.984, 9.552], [-4.981, 4.981, 9.552], [-1.992, 5.977, 9.552], [-0.996, 2.988, 9.552], [0.996, 6.973, 7.405], [1.992, 3.984, 7.405], [-2.988, 8.965, 7.405], [-1.992, 5.977, 7.405], [-0.996, 2.988, 7.405], [3.984, 7.969, 7.405], [-4.981, 4.981, 7.405], [-3.984, 1.992, 7.405], [0.996, 1.992, 7.012], [-5.977, 2.988, 7.012], [-2.988, 3.984, 7.012], [-1.992, 0.996, 7.012], [2.988, 5.977, 7.012], [-3.984, 6.973, 7.012], [-0.996, 7.969, 7.012], [0.0, 4.981, 7.012]]}}], "notes_on_the_results": {"why_null": "Values of rigid_work_of_separation_J_per_m2 that aren't known to be sound are left out.", "notes": ["in the first cell, the slab has buckled inside, so that in one of its inner planes, which was built flat, two elements lie 0.22 Å apart in height", "in the second cell, the slab has buckled inside, so that in one of its inner planes, which was built flat, two elements lie 0.28 Å apart in height", "in the slab's own method the sheet's conduction edge lies at −0.74 eV from the Fermi level, so with 0.1 eV of smearing electrons enter that band and hold the Fermi level there; the electron barrier uses HSE06's edge with its spin–orbit shift, which lies at −0.16 eV from that one", "a negative electron barrier means that there is none, and its size is overstated, by up to 0.16 eV, since in the slab's own method, which has no spin–orbit coupling, that band begins to fill so much later", "some of the sheet's atoms lie about a bond's length from the contact's, so mixed states may lie in its gap"]}, "run_times": ["starting structure from the learned potential PET-MAD, 2 runs (94 to 110 atoms): 76 to 100 s each on 16 vCPUs (AMD EPYC).", "r²SCAN+rVV10 relaxation in our DFT code (94 atoms): 1,853 s on 16 vCPUs (AMD EPYC).", "r²SCAN+rVV10 single point in our DFT code, 2 runs (94 to 110 atoms): 90 to 209 s each on 60 vCPUs (AMD EPYC).", "r²SCAN+rVV10 single points on the whole and its two parts in our DFT code (94 atoms): 619 s on 16 vCPUs (Intel Xeon).", "r²SCAN+rVV10 relaxation in our DFT code (110 atoms): 1,000 s on 60 vCPUs (AMD EPYC).", "r²SCAN+rVV10 single points on the whole and its two parts in our DFT code (110 atoms): 394 s on 60 vCPUs (AMD EPYC).", "HSE06 run on the free sheet of BiOI for its spin–orbit shifts, without the coupling, started from r²SCAN, in our DFT code (6 atoms): 30 s on 16 vCPUs (Intel Xeon).", "HSE06 run on the free sheet of BiOI for its spin–orbit shifts, with the coupling, started from r²SCAN, in our DFT code (6 atoms): 369 s on 16 vCPUs (Intel Xeon)."]}